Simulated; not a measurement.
{"formula": "CaLaCo", "space_group": "Cmcm", "property": "magnetic moments under pressure", "method": {"name": "r²SCAN, from cells of slightly less and more volume with the shape and atoms relaxed, at 0 K", "program": "dft", "known_error": "In our tests of r²SCAN on three strongly magnetic metals, the net moment's fall with pressure was within 12% of the measured one in two of them, but three times too small in YFe₂, and in 29 crystals whose d ln m/d ln V was 1 or more, another meta-GGA found no magnetic order in half, and typically differed by a factor of two in the rest."}, "notes": ["The remaining notes are on the crystal's structure and ground state.", "r²SCAN puts the magnetic metals Cr, Fe and Co too low in energy beside many of their compounds, so one that has been made can seem unstable, most of all where that element is among its competing phases.", "r²SCAN can give a metal moments that are too large, or that the real one lacks, and can choose the wrong order."], "caution": "Some of these results are doubtful; see the notes after them.", "structure": {"cell": {"a": 4.071, "b": 23.043, "c": 4.008}, "sites": [["Ca", "4c", 0, 0.1926, 0.25], ["La", "4c", 0, 0.4283, 0.25], ["Co", "4c", 0, 0.0226, 0.25]], "relaxed_in": "r²SCAN", "starting_structure": "a calculated one from the Alexandria database"}, "values": {"log_moment_slope_with_log_volume": null, "hydrostatic_bulk_modulus_GPa": null}, "ground_state": {"method": "r²SCAN", "program": "dft", "energy_above_hull_meV_per_atom": 73, "magnetic_order": "antiferromagnetic"}, "notes_on_the_results": {"notes": ["Under pressure the cell's shape doesn't follow smoothly, so the numbers that follow may be far off, and don't count as results. With 2% less and more volume (steps of 0.02 in ln V), and the shape and atoms relaxed, in the same magnetic order, the pressure changes by +0.46 and −0.43 GPa, which is a bulk modulus of 22.3 GPa. Each 1% of volume changes a by −0.01%, b by 0.88% and c by 0.13%. The integral of the spin density's size, which is 0.80 μB per atom, changes by +1.27% when squeezed and by −1.76% when stretched, so d ln m/d ln V is −0.76.", "The remaining notes are on the crystal's structure and ground state.", "Another structure of this formula, one built by analogy with a form of NaLaCo, in space group P-3m1, lies 51 meV per atom below the crystal.", "In its magnetic order, a distortion strains the crystal by up to 0.4%, which is averaged out in the structure that is given."]}, "run_times": {"this_property": ["r²SCAN relaxation in a fixed cell, 9 runs (12 atoms, 240 k-points, spin-polarised): from 52 s (1 step) to 6.2 min (3 steps) on 16 vCPUs, summing to 29 min."]}}